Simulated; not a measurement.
{"formula": "C17H8Br2O3", "space_group": "C2/c", "property": "spin–orbit splittings at the band edges", "method": {"name": "r²SCAN with spin–orbit coupling", "program": "dft", "known_error": "In our tests on 11 semiconductors with no atom heavier than tellurium, r²SCAN's split-off energies were typically 5% under the measured ones (in Carrier and Wei, arXiv:cond-mat/0403409), while its gaps are usually too narrow, and its spin splittings have had only one test against measurement (Sakano et al., arXiv:1205.3005)."}, "notes": ["The bands, and so the gap, were made self-consistent with spin–orbit coupling, with no atom moved.", "The crystal has an inversion, which with time reversal keeps every level twofold, so no band's spins are split.", "The remaining notes are on the crystal's structure and ground state.", "In a crystal of molecules, the gap in r²SCAN+rVV10 was typically 35 to 45% narrower than by G₀W₀ in our tests."], "structure": {"cell": {"a": 29.562, "b": 6.203, "c": 7.726, "beta": 106.18}, "sites": [["C", "4e", 0, 0.0037, 0.25], ["C", "8f", 0.0368, 0.1158, 0.6989], ["C", "8f", 0.0534, 0.3228, 0.7234], ["C", "8f", 0.0947, 0.3265, 0.6621], ["C", "8f", 0.0995, 0.1166, 0.6014], ["C", "8f", 0.1295, 0.4798, 0.6626], ["C", "8f", 0.1363, 0.0512, 0.5361], ["C", "8f", 0.1673, 0.4115, 0.6044], ["C", "8f", 0.171, 0.2027, 0.5399], ["H", "8f", 0.0391, 0.4554, 0.7818], ["H", "8f", 0.1274, 0.3583, 0.2118], ["H", "8f", 0.1387, 0.1109, 0.9879], ["H", "8f", 0.2013, 0.1594, 0.4941], ["O", "4e", 0, 0.202, 0.25], ["O", "8f", 0.0645, 0.0117, 0.1237], ["Br", "8f", 0.2179, 0.3945, 0.1161]], "relaxed_in": "r²SCAN+rVV10", "starting_structure": "a measured one from the Crystallography Open Database"}, "values": {"r²SCAN_gap_without_the_coupling_eV": 2.29, "r²SCAN_gap_with_the_coupling_eV": 2.29, "valence_top_at": "Γ", "conduction_bottom_at": "Γ", "valence_spin_splitting_meV": 0, "valence_spin_splitting_coefficient_α_eV_Å": 0, "conduction_spin_splitting_meV": 0, "conduction_spin_splitting_coefficient_α_eV_Å": 0}, "ground_state": {"method": "r²SCAN+rVV10", "program": "dft", "energy_above_hull_meV_per_atom": 304, "magnetic_order": "none"}, "notes_on_the_results": {"notes": ["Without the coupling, neither edge is a threefold level that lies clear of the other bands, so no split-off energy is given."]}, "run_times": {"this_property": ["r²SCAN single point, 2 runs (60 atoms): 15 s (15 k-points) and 28 s (64 k-points) on 16 vCPUs (Intel Xeon).", "r²SCAN single point with band energies, 2 runs (60 atoms, 15 k-points): 10 s (bands at 5 k-points) and 20 s (bands at 43 k-points) on 16 vCPUs (Intel Xeon).", "r²SCAN+SOC single point with band energies (60 atoms, 15 k-points, with a search for the band edges over many further k-points): 53 s on 16 vCPUs (Intel Xeon).", "Together these used 34 vCPU-minutes."]}}